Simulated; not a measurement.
{"formula": "Mg4Rh2GaSi", "space_group": "P-6m2", "property": "optical response and colour of a metal", "method": {"name": "r²SCAN", "program": "dft", "known_error": "In our tests on 21 metals, its reflectance near 633 nm missed the measured one by 4 percentage points in the median, but by 19 to 28 in copper, TiN and AuAl₂, and in an earlier test by 38 in VN."}, "notes": ["The spectrum is that of independent particles, without local fields or spin–orbit coupling. The free electrons' damping isn't calculated, but taken as 0.1 eV. The transitions between bands are smeared by 0.1 eV, and their lifetimes, which would smooth peaks and dips, are left out.", "A reflectance is a flat surface's at normal incidence, and the colour is that of its mirror reflection in daylight. They and ε are means over polarisations. The film is free-standing and has that mean ε, and the sunlight is AM1.5G. The sphere is far smaller than the wavelength, and a value for a range is a mean over photon energy.", "The lowest plasmon is taken as the first energy at which ε₁ rises through zero with an ε₂ under 2, or under 5 if that zero is sharp. The strongest peak of energy loss can lie far higher. Over 8 eV ε₁ often grazes zero, so the plasmon can be many eV wide, and another zero could have counted. Its energy hasn't been tested against measurement."], "structure": {"cell": {"a": 4.22, "c": 8.893}, "sites": [["Mg", "2g", 0, 0, 0.3352], ["Mg", "2h", "1/3", "2/3", 0.1667], ["Rh", "1a", 0, 0, 0], ["Rh", "1d", "1/3", "2/3", 0.5], ["Ga", "1e", "2/3", "1/3", 0], ["Si", "1f", "2/3", "1/3", 0.5]], "relaxed_in": "r²SCAN", "starting_structure": "a calculated one from the Open Quantum Materials Database"}, "values": {"unscreened_plasma_energy_of_free_electrons_eV": 5.47, "least_unscreened_plasma_energy_over_polarisations_eV": 2.22, "polarisation_of_plasmon_and_onset": "across c", "lowest_plasmon_eV": 14.61, "interband_onset_eV": null, "reflectance_percent": {"450 nm": 56, "550 nm": 56, "633 nm": 57, "650 nm": 56}, "permittivity_at_633_nm": {"ε1": -0.54, "ε2": 17}, "interband_ε2": {"0.5 eV": 15, "0.75 eV": 20, "1 eV": 15, "1.25 eV": 16, "1.5 eV": 14, "2 eV": 17, "3 eV": 9.5, "5 eV": 5.8}, "plasmonic_quality_−ε1/ε2_at_633_nm": 0.03, "colour_CIELAB": {"L*": 80, "a*": 2, "b*": 0, "C*": 2}, "sunlight_absorbed_by_an_opaque_piece_percent": 42, "daylight_through_a_10_nm_film_percent": 31, "width_of_hyperbolic_range_eV": 0.12, "absorption_of_a_small_sphere_in_water_um2_per_um3": {"400 to 700 nm": 19, "700 to 1350 nm": 4.7}, "mean_interband_ε2_from_800_to_2500_nm": 16}, "ground_state": {"method": "r²SCAN", "program": "dft", "energy_above_hull_meV_per_atom": 24, "magnetic_order": "none"}, "notes_on_the_results": {"notes": ["The free electrons' plasma energy is 5.47 eV (6.5 across c and 2.2 along c). The plasmon is given for light polarised across c, where the crystal conducts best. That polarisation's ε₁ first rises through zero at 3.46 eV, but with an ε₂ of 5.9 that is too damped to count as a plasmon. The lowest zero that is sharp, or has little loss, is the plasmon at 14.61 eV.", "Up to 8 eV, the mean ε₂ of the transitions between bands has local peaks of 20 at 0.8 eV, 17 at 2.0 eV and 10 at 3.7 eV. For light polarised across c, the ε₂ of the transitions between bands is already over 1 at 0.3 eV, the lowest energy that is looked at, so no onset is given. A clear window, in which it stays under 1 just above the plasmon, is looked for only where the plasmon lies under 5 eV.", "At 633 nm, by axis, ε is −8.5 + 19i across c and 15 + 14i along c. Depending on the polarisation, it reflects 63% across c and 44% along c, a contrast of 19 points.", "Between 0.5 and 5 eV, a small sphere of it in water absorbs with its most prominent peak at 3.18 eV, where its cross-section for each volume is 52 μm² per μm³ and ε is −2.9 + 4.9i for the polarisation that absorbs most. By 5 eV that cross-section has risen further, to 79. The sphere's plasmon needs ε₁ near −3.5 and a small ε₂.", "From 0.68 eV to 0.80 eV the crystal is hyperbolic: ε₁ is negative for one polarisation and positive for another, and in both larger in size than ε₂. The loss matters least at 0.72 eV, where ε is −60 + 37i across c and 8.4 + 7.0i along c. Its lower end is set by the positive ε₁, and just beyond it ε is 6.0 + 6.2i along c. Its upper end is set by the positive ε₁, and just beyond it ε is 9.6 + 9.7i along c."]}, "run_times": {"this_property": ["r²SCAN single point with independent-particle optics (8 atoms, 500 k-points, 98 bands, k·p interpolation between the k-points): 65 s on 4 vCPUs (AMD EPYC)."]}}